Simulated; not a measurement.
{"formula": "Ba2CoMoO6", "space_group": "Fm-3m", "property": "electric field gradients and quadrupole couplings", "method": {"name": "r²SCAN+U (U = 2.3 eV on Co and 2.7 eV on Mo)", "program": "dft", "known_error": "In our tests on 74 crystals, none a known magnet or with a U, 83 quadrupole couplings lay typically 10% from the measured ones, but small ones can be far off, and in four salts with nearly degenerate d orbitals Fe's Mössbauer splittings were mostly 1.6 to 3 times too large."}, "notes": ["The gradients are for atoms at rest. Vzz is the tensor's principal value of largest size. A coupling is the size of eQVzz/h, for the isotope's tabulated quadrupole moment Q (Stone, IAEA, INDC(NDS)-0833, 2021).", "The gradients are those of the magnetic state, whose order, uneven filling of the orbitals or slight distortion can give a site a gradient or an asymmetry that the structure's symmetry forbids. Where it makes a site's atoms differ, the largest is given. An NQR line leaves out the hyperfine field of that order, which would split it.", "The remaining notes are on the crystal's structure and ground state.", "In our tests on oxides, the gap in r²SCAN with a U missed measured ones by 0.5 eV on average, and was about as often too wide as too narrow.", "r²SCAN+U can choose the wrong magnetic order, or give one to a crystal that really has none."], "caution": "Some of these results are doubtful; see the notes after them.", "values": {"sites": {"Ba": {"Vzz_1e21_V_per_m2": 0.28, "asymmetry": 0.0, "isotope": "137Ba", "quadrupole_coupling_size_MHz": 1.58, "highest_NQR_line_MHz": 0.791}, "Co": {"Vzz_1e21_V_per_m2": 9.69, "asymmetry": 0.0, "isotope": "59Co", "quadrupole_coupling_size_MHz": 98.4, "highest_NQR_line_MHz": 21.1}, "Mo": {"Vzz_1e21_V_per_m2": -0.069, "asymmetry": 0.98, "isotope": "95Mo", "quadrupole_coupling_size_MHz": 0.037, "highest_NQR_line_MHz": 0.01}, "O": {"Vzz_1e21_V_per_m2": 2.97, "asymmetry": 0.09, "Vzz_axis": "along ⟨100⟩ (along its bonds to Co and Mo)", "isotope": "17O", "quadrupole_coupling_size_MHz": 1.84, "highest_NQR_line_MHz": 0.55}}}, "structure": {"cell": {"a": 8.104}, "sites": [["Ba", "8c", 0.25, 0.25, 0.25], ["Co", "4a", 0, 0, 0], ["Mo", "4b", 0.5, 0.5, 0.5], ["O", "24e", 0.2623, 0, 0]], "relaxed_in": "r²SCAN+U (U = 2.3 eV on Co and 2.7 eV on Mo)", "starting_structure": "a measured one from the Crystallography Open Database"}, "ground_state": {"method": "r²SCAN+U", "program": "dft", "energy_above_hull_meV_per_atom": 0, "magnetic_order": "antiferromagnetic"}, "notes_on_the_results": {"notes": ["Among the atoms of O, Vzz lies along 3 different directions.", "By Löwdin's projections, O's p orbital along the axis of Vzz holds 1.63 electrons, and the two across it 1.67 each on average. These counts move charge from anions to cations, so they compare only between sites with like neighbours, and to about 0.03 electron. In our tests an imbalance of under 0.2 electron followed the gradient poorly.", "Where the asymmetry is near 1, Vzz's sign and axis say little.", "The remaining notes are on the crystal's structure and ground state.", "The electrons with a U may settle in several states, and this is the lowest that a search found in this cell."]}, "run_times": {"this_property": ["r²SCAN+U single point with electric field gradients (20 atoms, 200 k-points, spin-polarised): 31 s on 16 vCPUs (AMD EPYC).", "r²SCAN+U single point (20 atoms, 200 k-points, spin-polarised): 38 s on 16 vCPUs (AMD EPYC).", "Together these used 18 vCPU-minutes."]}}